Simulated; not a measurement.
{"formula": "C", "space_group": "R-3m", "property": "band gap", "method": {"name": "HSE06, without phonons or spin–orbit coupling", "program": "dft", "known_error": "In our tests HSE06 closed several narrow gaps, of up to 0.3 eV, and an optical one of 0.75 eV. A zero can also be false where the real crystal has a lower symmetry."}, "caution": "The crystal's structure or ground state is in some doubt; see the notes after the results.", "values": {"band_gap_eV": 0.0}, "measured": ["Measured on C (phase not stated): band gap 5.2 eV.", "Measured on C (diamond, Fd-3m): band gap 5.33 eV.", "Measured on C (diamond, Fd-3m): band gap 5.6 eV (300 K)."], "structure": {"cell": {"a": 2.455, "c": 20.623}, "sites": [["C", "6c", 0, 0, 0.0811], ["C", "6c", 0, 0, 0.2523]], "relaxed_in": "r²SCAN+rVV10", "starting_structure": "a calculated one from the Materials Project"}, "ground_state": {"method": "r²SCAN+rVV10", "program": "dft", "energy_above_hull_meV_per_atom": 6, "band_gap_eV": 0.0, "magnetic_order": "none"}, "notes_on_the_results": {"notes": ["The valence and conduction bands overlap, by at least 0.05 eV.", "The remaining notes are on the crystal's structure and ground state.", "The crystal's relaxation moved far from the starting structure.", "Another structure of this formula, a measured one (COD 1200018) in space group R-3m too but with its atoms arranged differently, lies 6 meV per atom below the crystal.", "The ground state's bands, in r²SCAN+rVV10, touch or overlap only slightly, and that functional can close a real gap."]}, "run_times": {"this_property": ["HSE06 single point with band energies (4 atoms, 432 k-points, bands at 4 k-points): 15 s on 16 vCPUs (AMD EPYC)."]}}